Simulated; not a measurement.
{"formula": "C22H24La2O16", "space_group": "P-1", "property": "orbital make-up of the electronic states", "method": {"name": "r²SCAN+rVV10, with Löwdin's projections of the states", "program": "our DFT code", "known_error": "In our tests on 61 crystals, our DFT code and VASP agreed within 0.05 eV on a centre and 1 point on a share nine times in ten, but another choice of orbitals often changes a share by 10 to 60% of itself, and typically moves a centre by 0.1 eV, or by 0.3 for an early metal's d and 0.7 for a metal's p."}, "notes": ["Our DFT code projects the states on free atoms' orbitals, made orthogonal by Löwdin's method, and our own script averages over energy, so counts and shares are approximate.", "A shell's centre is the mean energy of the middle 80% of its filled states, over all its element's atoms, and its marks are the means around their 10% and 90% points. Its count includes its share of the bonds, so a formally empty shell has one too.", "What a shell has below the lowest energy that is counted, as in the 2s bands of N, O and F, is left out, so its count can be short.", "Energies are from the valence-band top, and states are counted down to −12 eV. A shell may have gaps between its marks, so its centre is a mean and needn't be a level. Weight in a distant band can pull a mark far out, and the centre too.", "The shares of the highest filled and the lowest empty state are means over any states that are degenerate with them. Those within 0.3 eV can differ, since a flatter band nearby can outweigh that state.", "The rest of the states lies in shells that aren't named, such as most elements' outer s, or in no orbital, as between the atoms. Most metals' empty p shells aren't projected on, so their neighbours' counts and shares take in part of that weight.", "The d shell of La is wide enough to take in part of the neighbours' states, so its weight in the filled states can be too high.", "The f shell of La is empty in the free atom, so its count is mixed in from other states, and its weight in the filled states depends much on the projection.", "The remaining notes are on the crystal's structure and ground state.", "The gap in r²SCAN+rVV10 is typically 20 to 30% too narrow, by our tests."], "caution": "The crystal's structure or ground state is in some doubt; see the notes after the results.", "values": {"filled_shells": {"La 5d": {"electrons_per_atom": 1.1, "centre_eV": -3.68, "lower_mark_eV": -7.2, "upper_mark_eV": -1.0}, "La 4f": {"electrons_per_atom": 0.2, "centre_eV": -2.48, "lower_mark_eV": -6.3, "upper_mark_eV": -0.6}, "H 1s": {"electrons_per_atom": 0.6, "centre_eV": -5.26, "lower_mark_eV": -9.1, "upper_mark_eV": -2.3}, "C 2p": {"electrons_per_atom": 2.6, "centre_eV": -4.44, "lower_mark_eV": -8.9, "upper_mark_eV": -0.7}, "O 2p": {"electrons_per_atom": 4.7, "centre_eV": -3.08, "lower_mark_eV": -7.1, "upper_mark_eV": -0.7}}, "shares_within_0.3_eV_of_the_valence_band_top_percent": {"C 2p": 58, "O 2p": 40, "La 5d": 1, "the rest": 1}, "shares_within_0.3_eV_of_the_conduction_band_bottom_percent": {"C 2p": 77, "O 2p": 16, "La 4f": 2, "La 5d": 1, "H 1s": 1, "the rest": 4}, "shares_of_the_highest_filled_state_percent": {"C 2p": 67, "O 2p": 31, "La 5d": 1, "the rest": 1}, "shares_of_the_lowest_empty_state_percent": {"C 2p": 77, "O 2p": 16, "La 4f": 2, "La 5d": 2, "the rest": 4}}, "structure": {"cell": {"a": 7.028, "b": 9.909, "c": 10.707, "alpha": 97.8, "beta": 109.84, "gamma": 104.6}, "sites": [["La", "2i", 0.253, 0.4086, 0.0725], ["H", "2i", 0.0454, 0.6688, 0.6978], ["H", "2i", 0.0317, 0.8651, 0.292], ["H", "2i", 0.1045, 0.396, 0.567], ["H", "2i", 0.1402, 0.5835, 0.4352], ["H", "2i", 0.1103, 0.8649, 1.0075], ["H", "2i", 0.2424, 0.1161, 0.9166], ["H", "2i", 0.2215, 0.7738, 0.1053], ["H", "2i", 0.1868, 0.8315, 0.5273], ["H", "2i", 0.2928, 0.655, 0.6958], ["H", "2i", 0.3614, 0.3176, 0.4445], ["H", "2i", 0.4301, 0.2353, 0.9018], ["H", "2i", 0.4166, 0.0411, 0.7209], ["C", "2i", 0.0157, 0.4726, 0.565], ["C", "2i", 0.1025, 0.1237, 0.216], ["C", "2i", 0.1383, 0.5959, 0.6953], ["C", "2i", 0.1354, 0.9564, 0.3774], ["C", "2i", 0.1765, 0.5377, 0.8212], ["C", "2i", 0.1865, 0.0935, 0.3537], ["C", "2i", 0.2224, 0.9381, 0.5091], ["C", "2i", 0.3202, 0.2111, 0.4624], ["C", "2i", 0.3524, 0.056, 0.6182], ["C", "2i", 0.3993, 0.1936, 0.595], ["C", "2i", 0.4706, 0.6756, 0.2927], ["O", "2i", 0.0769, 0.9513, 0.8731], ["O", "2i", 0.0374, 0.5146, 0.8733], ["O", "2i", 0.0899, 0.7969, 0.065], ["O", "2i", 0.2218, 0.2336, 0.1996], ["O", "2i", 0.3452, 0.2144, 0.9571], ["O", "2i", 0.3456, 0.5058, 0.873], ["O", "2i", 0.4013, 0.6876, 0.1682], ["O", "2i", 0.4324, 0.5544, 0.3188]], "relaxed_in": "r²SCAN+rVV10", "starting_structure": "a measured one from the Crystallography Open Database"}, "ground_state": {"method": "r²SCAN+rVV10", "program": "our DFT code", "energy_above_hull_meV_per_atom": 113, "magnetic_order": "none"}, "notes_on_the_results": {"notes": ["The remaining notes are on the crystal's structure and ground state.", "The crystal's relaxation moved far from the starting structure."]}, "run_times": {"this_property": ["Our DFT code, r²SCAN+rVV10 single point with density of states (64 atoms, 36 k-points, 324-point k-mesh for the density of states): 3.4 min on 16 vCPUs (AMD EPYC)."]}}